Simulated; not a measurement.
{"material": "amorphous Dy₀.₇Hf₀.₃O₁.₆₅ on monolayer MoS₂", "family": "amorphous insulators on monolayer channels", "design": {"channel": "MoS2", "host": "Dy", "guest": "Hf", "share": 0.3, "nitrogen": 0}, "what": "one cell of amorphous Dy₀.₇Hf₀.₃O₁.₆₅", "formula": "Dy26Hf11O61", "method": "Quenched from the melt with the learned potential PET-MAD, which also gave the vibrations, and relaxed with its cell in r²SCAN (our DFT code). The gap with vibrations is from one snapshot, so its difference from the gap at rest is noisy. A gap is at Γ. It passes over one filled level for every 20 anions, and up to as many empty ones that are spread over fewer than ten atoms. The optical permittivity is from r²SCAN in VASP.", "check_against_measurements": {"summary": "This method failed its check, against 20 barriers for holes by photoemission on MoS₂ and WS₂ of one or more layers. A change of insulator was 1.31 eV off (root mean square), where 0.5 was allowed and predicting no change gives 1.28. The values were 1.0 eV off, and the worst, one each of TiO₂ and ZnO, 2.5 eV. Three changes of channel on silica were 0.95 eV off, against 0.57. Six conduction edges by internal photoemission were from 0.4 eV too low to 1.4 eV too high. These figures are from before hydrogen was tethered to the anions in the melt. The channel's gap, which the barrier for electrons subtracts, is unchecked, as are the density, the permittivity and the bonds.", "properties": {}}, "known_limit": "Where our DFT code holds a lanthanide's 4f shell in the core, it uses pslibrary's PAW files with an added f projector. That projector was set by agreement with VASP, so a repeat in VASP isn't wholly independent.", "caveats": ["The learned potential treated Dy as Y. DFT has Dy with its 4f shell in the core, so the edges leave out any 4f levels.", "By our own rule, a cell is partly crystallised if its cations' strongest Bragg peak is over half a perfect crystal's. Glassy ones have 0.15 to 0.4 of it, and some lie between.", "The hybrid's gaps of these glasses can miss those of real films by about 2 eV either way. Silica's is 9.9 eV against a measured 8.9 (Afanas'ev and Stesmans, 2000)."], "quench_ps": 13.8, "partly_crystallised": false, "density_g_cm3": 8.385, "optical_permittivity_zz": 3.826, "gap_ev": {"r2scan": 3.809, "hse06": 4.756, "dielectric_dependent_pbe0": 5.596, "dielectric_dependent_pbe0_with_vibrations": 5.617}, "cations": {"Dy": {"anions_around": 6.808, "median_bond_angstrom": 2.319}, "Hf": {"anions_around": 6.273, "median_bond_angstrom": 2.108}}, "largest_force_left_ev_angstrom": 0.029, "structure_from_learned_potential": {"lattice_angstrom": [[11.305, 0.0, 0.0], [0.0, 11.305, 0.0], [0.0, 0.0, 11.305]], "sites_fractional": [["O", 0.1044, 0.059, 0.9568], ["Dy", 0.2656, 0.9479, 0.3418], ["Dy", 0.1823, 0.4073, 0.9264], ["O", 0.5643, 0.9314, 0.1765], ["Dy", 0.2895, 0.5139, 0.1827], ["Dy", 0.651, 0.8738, 0.8211], ["O", 0.0667, 0.8567, 0.7106], ["O", 0.9114, 0.5792, 0.4168], ["Hf", 0.1821, 0.9457, 0.8297], ["O", 0.8134, 0.9101, 0.1612], ["O", 0.8368, 0.3152, 0.3136], ["O", 0.6585, 0.5124, 0.4613], ["O", 0.5698, 0.9979, 0.9483], ["O", 0.3784, 0.4706, 0.9982], ["Hf", 0.7777, 0.5069, 0.3187], ["Dy", 0.9539, 0.1482, 0.9041], ["O", 0.2229, 0.6956, 0.2849], ["O", 0.1356, 0.5416, 0.0667], ["O", 0.3125, 0.0444, 0.7202], ["Dy", 0.2416, 0.1183, 0.0876], ["O", 0.4331, 0.5728, 0.332], ["Dy", 0.0387, 0.3729, 0.1641], ["O", 0.804, 0.6973, 0.9332], ["O", 0.5415, 0.9917, 0.7085], ["O", 0.7096, 0.5933, 0.7024], ["O", 0.3277, 0.9835, 0.9377], ["O", 0.7109, 0.1328, 0.6005], ["O", 0.0712, 0.9255, 0.3384], ["O", 0.5051, 0.5168, 0.7658], ["Dy", 0.0467, 0.7282, 0.3747], ["O", 0.9997, 0.321, 0.9642], ["Dy", 0.7642, 0.3172, 0.1185], ["O", 0.0958, 0.8202, 0.9333], ["Dy", 0.4883, 0.3359, 0.0761], ["O", 0.3714, 0.2549, 0.5687], ["O", 0.3428, 0.112, 0.2655], ["O", 0.8996, 0.0868, 0.4532], ["Hf", 0.388, 0.3888, 0.7032], ["Dy", 0.1704, 0.6864, 0.6734], ["O", 0.4057, 0.1908, 0.9913], ["Hf", 0.7979, 0.2359, 0.4751], ["Dy", 0.1592, 0.7515, 0.0993], ["Dy", 0.381, 0.6357, 0.8796], ["O", 0.6529, 0.3964, 0.9849], ["Dy", 0.6032, 0.8052, 0.3344], ["Hf", 0.2079, 0.182, 0.6412], ["O", 0.2619, 0.5234, 0.7669], ["Dy", 0.9247, 0.8213, 0.8474], ["O", 0.8606, 0.4939, 0.1581], ["O", 0.5967, 0.2502, 0.438], ["Dy", 0.5346, 0.095, 0.3023], ["Hf", 0.5667, 0.5972, 0.5979], ["O", 0.3964, 0.3483, 0.2669], ["O", 0.0867, 0.1746, 0.234], ["O", 0.6276, 0.1726, 0.1444], ["O", 0.4978, 0.2408, 0.7542], ["Dy", 0.7597, 0.9501, 0.5394], ["Dy", 0.3932, 0.8916, 0.6051], ["O", 0.2154, 0.8287, 0.5156], ["Hf", 0.5307, 0.1566, 0.5906], ["O", 0.1998, 0.0822, 0.486], ["O", 0.1416, 0.3047, 0.5364], ["Hf", 0.5162, 0.4149, 0.3791], ["O", 0.7985, 0.8409, 0.7021], ["Dy", 0.6674, 0.5607, 0.8834], ["O", 0.4168, 0.8253, 0.3874], ["Dy", 0.946, 0.0445, 0.2608], ["Dy", 0.839, 0.6745, 0.5859], ["O", 0.2545, 0.2891, 0.7802], ["Dy", 0.8328, 0.7113, 0.1236], ["Dy", 0.4302, 0.8688, 0.0549], ["Dy", 0.2285, 0.2518, 0.3607], ["O", 0.2177, 0.3174, 0.0942], ["O", 0.1432, 0.4251, 0.3138], ["O", 0.5513, 0.7304, 0.9068], ["O", 0.2971, 0.8022, 0.7801], ["Dy", 0.0368, 0.4575, 0.5181], ["O", 0.6297, 0.4161, 0.2393], ["O", 0.4497, 0.4629, 0.5474], ["Hf", 0.3261, 0.673, 0.4291], ["O", 0.8772, 0.3516, 0.5629], ["O", 0.3438, 0.6986, 0.0595], ["O", 0.8071, 0.9749, 0.9122], ["O", 0.4584, 0.0383, 0.4865], ["Dy", 0.0529, 0.9646, 0.5439], ["O", 0.4141, 0.6948, 0.5948], ["O", 0.9142, 0.8302, 0.491], ["O", 0.1777, 0.5985, 0.5], ["O", 0.6746, 0.9783, 0.377], ["Hf", 0.7118, 0.0211, 0.0713], ["O", 0.9968, 0.7294, 0.196], ["O", 0.853, 0.1417, 0.0827], ["Hf", 0.4444, 0.0923, 0.8529], ["O", 0.2622, 0.918, 0.1501], ["O", 0.9969, 0.6013, 0.664], ["O", 0.6454, 0.7556, 0.5244], ["O", 0.0723, 0.0888, 0.7197], ["O", 0.7121, 0.6635, 0.2614]]}, "structure_after_r2scan": {"lattice_angstrom": [[11.282, 0.335, 0.146], [0.335, 10.881, 0.113], [0.146, 0.113, 11.571]], "sites_fractional": [["O", 0.0745, 0.969, 0.9546], ["Dy", 0.2692, 0.9365, 0.3274], ["Dy", 0.2313, 0.3883, 0.9327], ["O", 0.4852, 0.9183, 0.2375], ["Dy", 0.2907, 0.5483, 0.1693], ["Dy", 0.6654, 0.8612, 0.8399], ["O", 0.0662, 0.8618, 0.7092], ["O", 0.9323, 0.5929, 0.416], ["Hf", 0.1976, 0.9392, 0.8129], ["O", 0.6971, 0.86, 0.1029], ["O", 0.8478, 0.2823, 0.3125], ["O", 0.6489, 0.5586, 0.448], ["O", 0.5711, 0.0159, 0.9553], ["O", 0.3939, 0.4842, 0.0008], ["Hf", 0.7975, 0.5111, 0.3426], ["Dy", 0.9751, 0.1296, 0.9133], ["O", 0.204, 0.7129, 0.2761], ["O", 0.1375, 0.5345, 0.0574], ["O", 0.3217, 0.0512, 0.7202], ["Dy", 0.2333, 0.1352, 0.0962], ["O", 0.4048, 0.5537, 0.3313], ["Dy", 0.0587, 0.392, 0.1648], ["O", 0.8006, 0.6942, 0.917], ["O", 0.5498, 0.9756, 0.7273], ["O", 0.7042, 0.599, 0.7048], ["O", 0.3299, 0.9765, 0.9306], ["O", 0.7068, 0.1591, 0.6146], ["O", 0.0674, 0.947, 0.3408], ["O", 0.4905, 0.5289, 0.7623], ["Dy", 0.0111, 0.7556, 0.3386], ["O", 0.0858, 0.2604, 0.9945], ["Dy", 0.7613, 0.3195, 0.136], ["O", 0.149, 0.754, 0.8888], ["Dy", 0.4775, 0.3199, 0.0804], ["O", 0.3492, 0.2639, 0.5386], ["O", 0.3332, 0.1132, 0.2702], ["O", 0.8977, 0.0893, 0.4738], ["Hf", 0.3522, 0.4258, 0.6693], ["Dy", 0.1657, 0.677, 0.6841], ["O", 0.3731, 0.2137, 0.9673], ["Hf", 0.7981, 0.2451, 0.4831], ["Dy", 0.1489, 0.7965, 0.0746], ["Dy", 0.3621, 0.6593, 0.8841], ["O", 0.6541, 0.3912, 0.9956], ["Dy", 0.5999, 0.7987, 0.3488], ["Hf", 0.209, 0.1758, 0.6272], ["O", 0.2576, 0.5305, 0.7916], ["Dy", 0.942, 0.8209, 0.8518], ["O", 0.8743, 0.4876, 0.1716], ["O", 0.6256, 0.257, 0.4256], ["Dy", 0.5315, 0.1008, 0.3099], ["Hf", 0.5636, 0.599, 0.6041], ["O", 0.4481, 0.3099, 0.2811], ["O", 0.0985, 0.1979, 0.2379], ["O", 0.6247, 0.1686, 0.1439], ["O", 0.4752, 0.2488, 0.7434], ["Dy", 0.728, 0.9581, 0.5496], ["Dy", 0.4147, 0.8977, 0.5977], ["O", 0.1453, 0.7553, 0.4985], ["Hf", 0.5323, 0.2085, 0.5827], ["O", 0.2301, 0.0148, 0.5196], ["O", 0.1077, 0.2595, 0.5061], ["Hf", 0.5323, 0.4246, 0.3746], ["O", 0.8112, 0.8437, 0.7083], ["Dy", 0.6422, 0.5528, 0.8788], ["O", 0.3925, 0.8073, 0.4205], ["Dy", 0.9489, 0.0974, 0.2794], ["Dy", 0.8463, 0.6736, 0.5941], ["O", 0.2354, 0.3089, 0.7441], ["Dy", 0.8204, 0.69, 0.1066], ["Dy", 0.4444, 0.8742, 0.0645], ["Dy", 0.252, 0.2764, 0.3516], ["O", 0.2676, 0.3374, 0.1408], ["O", 0.1418, 0.4532, 0.3227], ["O", 0.5414, 0.7314, 0.9191], ["O", 0.313, 0.8087, 0.7428], ["Dy", 0.0508, 0.4551, 0.5089], ["O", 0.6529, 0.4409, 0.2501], ["O", 0.5095, 0.4179, 0.5599], ["Hf", 0.2936, 0.6589, 0.4358], ["O", 0.8494, 0.4079, 0.5147], ["O", 0.3364, 0.716, 0.0654], ["O", 0.8201, 0.9858, 0.9098], ["O", 0.504, 0.0539, 0.5032], ["Dy", 0.0421, 0.9515, 0.5378], ["O", 0.3912, 0.6549, 0.5878], ["O", 0.8915, 0.8357, 0.4865], ["O", 0.235, 0.5101, 0.5509], ["O", 0.6869, 0.9681, 0.3637], ["Hf", 0.7175, 0.0267, 0.0551], ["O", 0.9704, 0.7814, 0.1503], ["O", 0.8642, 0.1324, 0.0951], ["Hf", 0.4438, 0.0924, 0.8389], ["O", 0.2503, 0.94, 0.1402], ["O", 0.0026, 0.5858, 0.659], ["O", 0.6067, 0.7858, 0.5501], ["O", 0.0863, 0.0988, 0.7457], ["O", 0.7509, 0.6806, 0.2817]]}, "run_times": ["r²SCAN and HSE06 on the channel in our DFT code, 2 runs (3 to 12 atoms): 8 to 30 s each on 16 vCPUs (AMD EPYC, Intel Xeon).", "melt, quench and vibrations of the glass with PET-MAD, 6 runs (98 atoms): 1,525 to 2,389 s each on 4 vCPUs (AMD EPYC).", "r²SCAN relaxation of the glass in our DFT code, 6 runs (98 atoms): 122 to 829 s each on 16 vCPUs (AMD EPYC).", "levels of the glass in our DFT code, once with HSE06 and twice with dielectric-dependent PBE0, 6 runs (98 atoms): 315 to 816 s each on 16 vCPUs (AMD EPYC, Intel Xeon).", "melt and quench of the film with PET-MAD, 16 runs (118 atoms): 1,806 to 2,232 s each on 4 vCPUs (AMD EPYC).", "relaxation of the sheet on the film with PET-MAD and D3, 16 runs (154 atoms): 450 to 944 s each on 4 vCPUs (AMD EPYC).", "r²SCAN+rVV10 relaxation of the stack in our DFT code, 16 runs (154 atoms): 80 to 267 s each on 16 vCPUs (AMD EPYC, Intel Xeon)."]}